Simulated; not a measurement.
{"material": "amorphous Si₈₉B₁₁ oxynitride with 10% N", "nominal_atomic_percent": {"B": 3.86, "N": 6.49, "O": 58.45, "Si": 31.2}, "how_its_cells_were_made": "The learned potential PET-MAD-S 1.6 cooled 6 melts of about 98 atoms (starting temperature 4200 to 4500 K) at 120 K/ps, with its pressure corrected to DFT's, to 45% of their starting temperature, and then to 300 K in a few ps. VASP, in r²SCAN+rVV10 without spin, then relaxed each glass's atoms and volume at 0 K. Springs kept the hot anions from pairing. So fast a quench leaves more disorder than a real glass has, and the composition may really crystallise or unmix.", "cell": "Number 2 of 6. One cell's values scatter about the glass's.", "atoms_in_the_cell": {"B": 3, "N": 7, "O": 58, "Si": 32}, "structure": {"method": "A learned potential's quench, last relaxed in r²SCAN+rVV10 by our DFT code.", "cubic_cell_side_angstrom": 11.142, "positions_angstrom": {"B": [[6.19, 7.97, 8.92], [3.55, 1.53, 4.9], [8.98, 3.63, 4.49]], "N": [[9.32, 5.69, 10.4], [3.71, 6.9, 3.09], [5.56, 2.66, 10.65], [1.66, 9.76, 6.0], [2.86, 3.91, 9.63], [9.58, 8.57, 10.31], [5.41, 0.59, 9.37]], "O": [[8.32, 0.25, 7.76], [8.55, 7.24, 5.97], [3.47, 10.18, 8.11], [9.94, 2.66, 4.59], [1.88, 5.26, 7.32], [10.58, 8.55, 5.11], [9.48, 0.47, 11.05], [2.66, 7.8, 7.65], [0.89, 9.43, 8.73], [7.19, 7.24, 9.51], [3.15, 0.45, 10.66], [0.82, 1.25, 0.02], [5.65, 9.11, 9.44], [8.23, 9.83, 5.67], [1.38, 8.95, 3.42], [1.37, 2.79, 7.6], [0.51, 2.73, 2.74], [4.09, 6.02, 6.31], [7.41, 1.5, 1.12], [10.44, 1.44, 9.01], [10.11, 4.72, 1.81], [7.02, 1.12, 5.7], [1.64, 7.37, 1.35], [9.13, 5.41, 7.78], [2.27, 1.22, 5.15], [1.11, 4.08, 0.54], [9.62, 2.59, 7.18], [9.6, 1.07, 2.44], [5.69, 7.47, 5.02], [0.12, 0.38, 4.21], [5.99, 10.33, 7.12], [4.4, 1.49, 5.96], [7.69, 4.12, 0.68], [3.3, 5.44, 0.81], [9.71, 8.96, 7.62], [8.17, 7.56, 0.91], [9.91, 3.04, 11.0], [1.69, 7.08, 5.39], [10.49, 8.69, 1.83], [6.75, 5.51, 6.55], [0.14, 4.41, 9.01], [5.9, 3.4, 4.99], [4.85, 0.87, 1.31], [5.97, 2.68, 7.61], [1.38, 9.87, 0.78], [8.98, 4.7, 5.31], [11.01, 7.0, 8.7], [2.39, 0.66, 2.08], [5.82, 3.26, 2.23], [7.82, 2.3, 9.28], [6.19, 5.5, 3.49], [8.03, 3.51, 3.52], [3.29, 2.9, 1.14], [8.3, 10.08, 1.45], [5.69, 7.61, 7.7], [3.98, 1.93, 3.67], [0.23, 0.66, 6.76], [1.51, 5.23, 2.81]], "Si": [[2.61, 6.23, 2.04], [2.7, 4.08, 0.11], [5.11, 6.65, 3.76], [0.96, 8.72, 1.86], [1.94, 0.22, 0.59], [5.84, 2.2, 6.06], [1.06, 8.51, 4.95], [9.26, 4.43, 0.43], [4.64, 1.13, 10.83], [1.71, 4.16, 8.52], [9.3, 8.65, 6.09], [10.62, 8.57, 8.91], [1.11, 0.17, 5.49], [6.46, 3.9, 3.56], [8.63, 0.51, 1.3], [0.0, 2.03, 7.51], [8.86, 1.65, 8.28], [5.06, 10.32, 8.48], [10.64, 1.7, 3.49], [2.16, 9.34, 7.65], [7.38, 10.9, 6.52], [3.65, 1.68, 2.12], [10.52, 1.63, 10.68], [8.37, 5.7, 6.41], [5.59, 6.64, 6.44], [10.23, 5.6, 8.95], [9.21, 8.85, 0.88], [0.52, 4.2, 2.02], [8.47, 7.18, 10.49], [6.62, 2.9, 0.85], [2.57, 6.52, 6.66], [6.17, 2.13, 9.14]]}}, "density": {"method": "The volume that VASP's r²SCAN+rVV10 gave after the learned potential's quench.", "known_error": "It was 4% from the measured density (root mean square) in 45 oxide glasses and dense films.", "g_per_cm3": 2.35}, "thermal_conductivity": {"method": "Calculated by the harmonic theory of Allen and Feldman, in r²SCAN+rVV10 without spin, by our plane-wave PAW DFT code. That relaxed the cell's atoms again at its volume, to 0.003 eV/Å, and found its force constants by perturbation theory, at 500 eV and Γ. They were interpolated to 4×4×4 wavevectors, with the long-ranged forces of the Born charges. A mode's diffusivity sums its couplings to the others by the heat flux, and we gave that sum's delta function a Gaussian's standard deviation of 1.6 meV, which is four spacings of the lower half of the modes. The modes have Bose–Einstein statistics, and the structure is frozen at every temperature. Anharmonicity, the long free paths of sound waves, any electrons' heat and a film's interfaces are left out.", "known_error": "It usually reads low, and it failed its check on films. For about 55 bulk oxide glasses at room temperature, it gave a median 0.8 of the measured value, and 0.65 to 1.1 for eight in ten. About a quarter of those were measured as diffusivities, which we multiplied by our own heat capacities. For 19 oxide and nitride films the median was 0.8 too, but that range was 0.5 to 1.6, and it predicted the changes between one laboratory's films no better than assuming none. In–Zn and In–Ga–Zn oxides read 0.45 to 0.75, and no oxide of Hf or Zr could be checked. Other temperatures are nearly unchecked, and the cold values can be much lower still, as Si₃N₄'s was at 100 K.", "at_300_k_w_per_m_k": 0.896, "along_x_y_and_z_at_300_k_w_per_m_k": [0.961, 0.861, 0.868], "by_temperature_w_per_m_k": {"100 K": 0.421, "150 K": 0.6, "200 K": 0.729, "250 K": 0.824, "300 K": 0.896, "400 K": 0.997, "500 K": 1.06, "600 K": 1.1}}, "dielectric_response": {"method": "Perturbation theory in r²SCAN+rVV10 by our DFT code, on a shifted 2×2×2 mesh, with the ions' part from the harmonic modes at Γ. One soft mode can dominate that part in a cell.", "known_error": "These weren't themselves checked against measurements. In 356 oxide cells both constants were a median 2% above those of a method in VASP, whose static constant erred by about 25% against measured oxides. That one was 1.6 to 1.8 times too high for five of nine films with much La or Zr, and only 0.4 to 0.6 of the four highest measured constants, those of Nb₂O₅, SrTa₂O₆, LaLuO₃ and a bismuth borate.", "electronic_dielectric_constant": 2.36, "static_dielectric_constant": 4.3, "mean_born_charges_e": {"B": 2.39, "N": -1.88, "O": -1.66, "Si": 3.2}}, "run_times": ["r²SCAN+rVV10 relaxation, perturbation theory with a field and Allen–Feldman sums in our DFT code (100 atoms): 461 s on 16 vCPUs (AMD EPYC)."]}